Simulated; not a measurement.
{"formula": "U4PdGa12", "space_group": "Im-3m", "property": "magnetic ground state among collinear orders", "method": {"name": "r²SCAN", "program": "dft", "known_error": "On compounds of Ce, Yb and the actinides in our tests, it told rightly whether a magnet has a net moment or is an antiferromagnet in 29 of 41, and gave moments to 30 of 43 that have no magnetic order."}, "notes": ["The moments are spins alone, and a site's is that within a sphere whose radius is about 0.4 of its atom's shortest bond.", "The values with spin–orbit coupling rest on a further run, with no atom moved and the spins started along c. All the others leave it out. A small change in an actinide's spin doesn't show that the coupling matters little.", "A partly filled 5f shell has several states in r²SCAN, and a calculation can end in one that is up to 0.1 eV per atom above the lowest, with another gap and another ranking of the magnetic orders. In our tests, r²SCAN's volumes for metals with moments on uranium ran from 4% too small to 7% too large.", "The moments on uranium are the spins alone, without the orbital moment, which opposes the spin and is usually as large or larger. The real moments on uranium, and their order, may be quite different, and in many such metals they vanish.", "The fillings of the 5f orbitals in these states weren't compared, so some of the difference between them may not be a coupling of the spins.", "DFT can miss strong correlation in the 5f bands of uranium, so the real states at the Fermi level may be quite different.", "r²SCAN can give a metal moments that are too large, or that the real one lacks, and can choose the wrong order."], "caution": "Some of these results are doubtful; see the notes after them.", "values": {"magnetic_order": "antiferromagnetic", "kind_of_order_is_decided_in_this_method": true, "net_moment_μB_per_formula_unit": 0.0, "site_moments_μB": {"U": [2.32, -2.32]}, "with_spin_orbit": {"sizes_of_spin_moments_μB": {"U": 2.17}}, "without_it_on_the_same_k_points": {"sizes_of_spin_moments_μB": {"U": 2.32}}, "list_of_orders": [{"order": "the ground state's order (spins opposed in all of the U–U pairs at 4.32 Å)", "energy_meV_per_magnetic_atom": -52}, {"order": "spins opposed in 2/3 of the U–U pairs at 4.32 Å", "energy_meV_per_magnetic_atom": -26}, {"order": "spins opposed in half of the U–U pairs at 4.32 Å", "energy_meV_per_magnetic_atom": -21}, {"order": "parallel spins", "energy_meV_per_magnetic_atom": 0}]}, "structure": {"cell": {"a": 8.615}, "sites": [["U", "8c", 0.25, 0.25, 0.25], ["Pd", "2a", 0, 0, 0], ["Ga", "12d", 0.25, 0, 0.5], ["Ga", "12e", 0.2947, 0, 0]], "relaxed_in": "r²SCAN", "starting_structure": "a calculated one from the Materials Project"}, "ground_state": {"method": "r²SCAN", "program": "dft", "energy_above_hull_meV_per_atom": 0}, "notes_on_the_results": {"notes": ["By their coarse meshes of k-points, the list's energies can be several meV off.", "Spins are opposed in all of the U–U pairs at 4.31 Å and in none at 6.09 Å. The spins form alternating (111) layers, 2.5 Å apart.", "This is the lowest state found from six collinear starts. The list's distances and energies, per U, are from rougher runs with fewer k-points, on the structure relaxed from parallel spins. With the two compared states relaxed and with the full k-points, this state lies 58 meV per U below parallel spins. The list leaves out further states, from +12.4 up."]}}